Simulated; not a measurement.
{"formula": "TlAlF4", "space_group": "P4/mmm", "property": "orbital make-up of the electronic states", "method": {"name": "r²SCAN, with Löwdin's projections of the states", "program": "our DFT code", "known_error": "In our tests on 61 crystals, our DFT code and VASP agreed within 0.05 eV on a centre and 1 point on a share nine times in ten, but another choice of orbitals often changes a share by 10 to 60% of itself, and typically moves a centre by 0.1 eV, or by 0.3 for an early metal's d and 0.7 for a metal's p."}, "notes": ["Our DFT code projects the states on free atoms' orbitals, made orthogonal by Löwdin's method, and our own script averages over energy, so counts and shares are approximate.", "A shell's centre is the mean energy of the middle 80% of its filled states, over all its element's atoms, and its marks are the means around their 10% and 90% points. Its count includes its share of the bonds, so a formally empty shell has one too.", "What a shell has below the lowest energy that is counted, as in the 2s bands of N, O and F, is left out, so its count can be short.", "Energies are from the valence-band top, and states are counted down to −12 eV, or −17 for Tl 6s. A shell may have gaps between its marks, so its centre is a mean and needn't be a level. Weight in a distant band can pull a mark far out, and the centre too.", "The shares of the highest filled and the lowest empty state are means over any states that are degenerate with them. Those within 0.3 eV can differ, since a flatter band nearby can outweigh that state.", "The rest of the states lies in shells that aren't named, such as most elements' outer s, or in no orbital, as between the atoms.", "These states are calculated without spin–orbit coupling, which would split Tl 6p.", "The remaining notes are on the crystal's structure and ground state.", "A real form can lie above another if it is made at high pressure or temperature. DFT can also misrank two forms, as r²SCAN puts rutile above anatase, and hcp Co above bcc.", "Without spin–orbit coupling, the gap in r²SCAN of a halide of Tl or Pb is typically about 10% too narrow.", "With spin–orbit coupling a gap in r²SCAN is usually too narrow, so it needn't be nearer the real one than the gap without."], "values": {"filled_shells": {"Tl 6s": {"electrons_per_atom": 1.8, "centre_eV": -1.8, "lower_mark_eV": -4.4, "upper_mark_eV": -0.3}, "Tl 6p": {"electrons_per_atom": 0.4, "centre_eV": -3.19, "lower_mark_eV": -4.5, "upper_mark_eV": -1.3}, "Al 3p": {"electrons_per_atom": 0.5, "centre_eV": -4.76, "lower_mark_eV": -6.3, "upper_mark_eV": -2.9}, "F 2p": {"electrons_per_atom": 5.7, "centre_eV": -3.11, "lower_mark_eV": -5.5, "upper_mark_eV": -1.7}}, "shares_within_0.3_eV_of_the_valence_band_top_percent": {"Tl 6s": 51, "F 2p": 47, "Tl 6p": 1, "the rest": 1}, "shares_within_0.3_eV_of_the_conduction_band_bottom_percent": {"Tl 6p": 82, "F 2p": 6, "Al 3p": 1, "Tl 6s": 1, "the rest": 11}, "shares_of_the_highest_filled_state_percent": {"F 2p": 52, "Tl 6s": 48}, "shares_of_the_lowest_empty_state_percent": {"Tl 6p": 84, "F 2p": 5, "the rest": 11}}, "structure": {"cell": {"a": 3.645, "c": 6.317}, "sites": [["Tl", "1a", 0, 0, 0], ["Al", "1d", 0.5, 0.5, 0.5], ["F", "2e", 0, 0.5, 0.5], ["F", "2h", 0.5, 0.5, 0.2195]], "relaxed_in": "r²SCAN", "starting_structure": "a calculated one from the Materials Project"}, "ground_state": {"method": "r²SCAN", "program": "our DFT code", "energy_above_hull_meV_per_atom": 7, "magnetic_order": "none"}, "notes_on_the_results": {"notes": ["The remaining notes are on the crystal's structure and ground state.", "The crystal lies 7 meV per atom above another structure of this formula, one from the Materials Project in space group C2/c."]}, "run_times": {"this_property": ["Our DFT code, r²SCAN single point with density of states (6 atoms, 196 k-points, 2,025-point k-mesh for the density of states): 11 s on 4 vCPUs (AMD EPYC)."]}}